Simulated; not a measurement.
{"formula": "GdFe3(BO3)4", "space_group": "R32", "property": "the elastic constants, and the bulk, shear and Young's moduli", "method": {"name": "small strains, starting from the crystal as relaxed in PBE+U (U = 3.5 eV on Fe)", "program": "our DFT code", "run_in": "PBE+U", "as_run": ["Our DFT code strained the relaxed crystal, in PBE+U."], "by_quantity": ["bulk modulus: PBE+U, Hill's mean"], "in_general": "The cell is strained slightly along each independent direction, its atoms are relaxed, and the elastic constants are read from the stresses, in the ground state's own method and magnetic order. The moduli are Hill's means for a dense polycrystal at 0 K. They say how a perfect crystal gives at first, and nothing of when it yields or breaks. Our DFT code, VASP or ABINIT gives the forces and stresses, and our own scripts fit the constants to them. Outside our DFT code they also relax the atoms, and they correct VASP's stress for its cutoff."}, "notes": ["Our DFT code strained the relaxed crystal, in PBE+U."], "structure": {"cell": {"a": 9.655, "c": 7.712}, "sites": [["Gd", "3a", 0, 0, 0], ["Fe", "9d", 0.5474, 0, 0], ["B", "3b", 0, 0, 0.5], ["B", "9e", 0.45, 0, 0.5], ["O", "9e", 0.5933, 0, 0.5], ["O", "9e", 0.8565, 0, 0.5], ["O", "18f", 0.0222, 0.2097, 0.1822]], "relaxed_in": "PBE+U (U = 3.5 eV on Fe)", "starting_structure": "a measured one from the Crystallography Open Database"}, "values": {"bulk_modulus_in_GPa": 158, "shear_modulus_in_GPa": 53, "Young's_modulus_in_GPa": 142}, "notes_on_the_results": {"notes": ["Elastic constants in GPa (atoms relaxed under strains of about 1%, x along a and y in the plane of a and b): C₁₁ = 297, C₁₂ = 165, C₁₃ = 94.9, C₃₃ = 189, C₄₄ = 43.1, C₁₄ = 22.7.", "A polycrystal, by Hill's mean: bulk modulus 158 GPa, shear modulus 52.6 GPa, Young's modulus 142 GPa, Poisson's ratio 0.35."]}, "run_times": {"this_calculation": ["Our DFT code, PBE+U relaxation in a fixed cell for the elastic constants, 5 runs (40 atoms, 50 k-points, spin-polarised): from 29 s (4 steps) to 78 s (6 steps) on 16 vCPUs (AMD EPYC), summing to 4.5 min."]}}